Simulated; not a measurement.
{"formula": "FeSnIrO6", "space_group": "P-31c", "property": "electric field gradients and quadrupole couplings", "method": {"name": "r²SCAN+U (U = 2.5 eV on Fe)", "program": "dft", "known_error": "These runs use the DFT code's usual PAW data, as the ground state did."}, "notes": ["The gradients are for atoms at rest. Vzz is the tensor's principal value of largest size. A coupling is the size of eQVzz/h, for the isotope's tabulated quadrupole moment Q (Stone, IAEA, INDC(NDS)-0833, 2021).", "Spin–orbit coupling is left out, which can move the gradients at and beside Sn and Ir. In our tests it moved some heavy elements' by next to nothing, and Bi's in Bi₂Se₃ by over half.", "The gradients are those of the magnetic state, whose order, uneven filling of the orbitals or slight distortion can give a site a gradient or an asymmetry that the structure's symmetry forbids. Where it makes a site's atoms differ, the largest is given. An NQR line leaves out the hyperfine field of that order, which would split it.", "The gradient at Ir depends on how its open d shell is filled, which spin–orbit coupling, left out here, can change. In our tests on four salts of Fe with nearly degenerate d orbitals, the splittings were mostly 1.6 to 3 times too large.", "The remaining notes are on the crystal's structure and ground state.", "The magnetic orders were compared without spin–orbit coupling, which is strong on Ir, and can change which is lowest.", "r²SCAN+U can choose the wrong magnetic order, or give one to a crystal that really has none."], "caution": "Some of these results are doubtful; see the notes after them.", "values": {"sites": {"Fe": {"Vzz_1e21_V_per_m2": 0.49, "asymmetry": 0.0}, "Sn": {"Vzz_1e21_V_per_m2": 5.99, "asymmetry": 0.0}, "Ir": {"Vzz_1e21_V_per_m2": 9.79, "asymmetry": 0.0, "Vzz_axis": "along c", "isotope": "191Ir", "quadrupole_coupling_size_MHz": 193, "highest_NQR_line_MHz": 96.6}, "O": {"Vzz_1e21_V_per_m2": -8.61, "asymmetry": 0.49, "isotope": "17O", "quadrupole_coupling_size_MHz": 5.33, "highest_NQR_line_MHz": 1.53}}}, "structure": {"cell": {"a": 5.165, "c": 8.601}, "sites": [["Fe", "2b", 0, 0, 0], ["Sn", "2c", "1/3", "2/3", 0.25], ["Ir", "2d", "2/3", "1/3", 0.25], ["O", "12i", 0.0148, 0.3459, 0.6266]], "relaxed_in": "r²SCAN+U (U = 2.5 eV on Fe)", "starting_structure": "a calculated one from the Alexandria database"}, "ground_state": {"method": "r²SCAN+U", "program": "dft", "energy_above_hull_meV_per_atom": 151, "magnetic_order": "ferrimagnetic"}, "notes_on_the_results": {"notes": ["By Löwdin's projections in the DFT code, Ir's d orbitals hold 6.78 electrons, and dxy + dx²−y² − (dxz + dyz)/2 − dz² is +0.03, with z along the axis of Vzz. These counts move charge from anions to cations, so they compare only between sites with like neighbours, and to about 0.03 electron. A positive imbalance makes Vzz more positive, but uneven p orbitals, which aren't counted, often outweigh it.", "The gradient at Ir is less sure than the known error says.", "At Fe, Sn and O, a coarser mesh of k-points may change the gradient by up to a quarter, or by 0.04 × 10²¹ V/m² where it is small.", "The remaining notes are on the crystal's structure and ground state.", "The Ir ions lie on a symmetry axis and, by a rough count from the net moment, may have their d level partly filled, and no run started from a Jahn–Teller distortion that alternates from ion to ion. So r²SCAN+U could have missed a gap that needs such a distortion, or an order of the orbitals or charges.", "The electrons with a U may settle in several states, and this is the lowest that a search found in this cell.", "The crystal comes out as a metal with its U, which suits insulators: a U favours moments, and an order of charges or orbitals that would open a gap can be missed.", "We don't give the band gap with spin–orbit coupling, which is in doubt."]}, "run_times": {"this_property": ["r²SCAN+U single point with electric field gradients (18 atoms, 1,029 k-points, spin-polarised): 98 s on 16 vCPUs (Intel Xeon).", "r²SCAN+U single point with electric field gradients on a coarser k-mesh as a check (18 atoms, 600 k-points, spin-polarised): 1.8 min on 4 vCPUs (Intel Xeon).", "r²SCAN+U single point (18 atoms, 600 k-points, spin-polarised): 34 s on 16 vCPUs (AMD EPYC).", "Together these used 42 vCPU-minutes."]}}